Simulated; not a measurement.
{"formula": "Ni5SbP", "space_group": "P4/mmm", "property": "optical response and colour of a metal", "method": {"name": "r²SCAN", "program": "dft", "known_error": "In our tests on 21 metals, its reflectance near 633 nm missed the measured one by 4 percentage points in the median, but by 19 to 28 in copper, TiN and AuAl₂, and in an earlier test by 38 in VN."}, "notes": ["The spectrum is that of independent particles, without local fields or spin–orbit coupling. The free electrons' damping isn't calculated, but taken as 0.1 eV. The transitions between bands are smeared by 0.1 eV, and their lifetimes, which would smooth peaks and dips, are left out.", "A reflectance is a flat surface's at normal incidence, and the colour is that of its mirror reflection in daylight. They and ε are means over polarisations. The film is free-standing and has that mean ε, and the sunlight is AM1.5G. The sphere is far smaller than the wavelength, and a value for a range is a mean over photon energy.", "These are the figures of the magnetic order that is given, and can change much with that order. The plasma energy and colour can be far off if the moments are false.", "The lowest plasmon is taken as the first energy at which ε₁ rises through zero with an ε₂ under 2, or under 5 if that zero is sharp. The strongest peak of energy loss can lie far higher. Over 8 eV ε₁ often grazes zero, so the plasmon can be many eV wide, and another zero could have counted. Its energy hasn't been tested against measurement."], "caution": "The crystal's structure or ground state is in some doubt; see the notes after the results.", "structure": {"cell": {"a": 3.68, "c": 6.286}, "sites": [["Ni", "1a", 0, 0, 0], ["Ni", "4i", 0, 0.5, 0.2975], ["Sb", "1c", 0.5, 0.5, 0], ["P", "1b", 0, 0, 0.5]], "relaxed_in": "r²SCAN", "starting_structure": "a guess, made by putting other elements into another crystal's structure, and relaxing or resizing it with learned potentials"}, "values": {"unscreened_plasma_energy_of_free_electrons_eV": 4.4, "least_unscreened_plasma_energy_over_polarisations_eV": 4.29, "polarisation_of_plasmon_and_onset": "none, as they are those of the mean ε", "lowest_plasmon_eV": 20.69, "interband_onset_eV": null, "reflectance_percent": {"450 nm": 46, "550 nm": 50, "633 nm": 56, "650 nm": 57}, "permittivity_at_633_nm": {"ε1": -4.2, "ε2": 16}, "interband_ε2": {"0.5 eV": 62, "0.75 eV": 32, "1 eV": 21, "1.25 eV": 24, "1.5 eV": 28, "2 eV": 15, "3 eV": 11, "5 eV": 8.3}, "plasmonic_quality_−ε1/ε2_at_633_nm": 0.26, "colour_CIELAB": {"L*": 76, "a*": 3, "b*": 5, "C*": 6}, "sunlight_absorbed_by_an_opaque_piece_percent": 43, "daylight_through_a_10_nm_film_percent": 31, "width_of_hyperbolic_range_eV": 0.0, "absorption_of_a_small_sphere_in_water_um2_per_um3": {"400 to 700 nm": 19, "700 to 1350 nm": 5.7}, "mean_interband_ε2_from_800_to_2500_nm": 30}, "ground_state": {"method": "r²SCAN", "program": "dft", "energy_above_hull_meV_per_atom": 5, "magnetic_order": "ferromagnetic", "kind_of_order_is_decided_in_this_method": false}, "notes_on_the_results": {"notes": ["The DFT code found the electrons' ground state again for the spectrum, with its own PAW datasets, at the structure that an earlier build had relaxed. Its warning of lost_moment is only that some moments ended smaller than they began. We checked that they keep the ground state's order, and roughly its sizes. The spectrum's ε₁ includes, at each photon energy, the part from the empty bands above those that are summed, and from the atoms' cores where their datasets allow that.", "The free electrons' plasma energy is 4.40 eV (4.5 across c and 4.3 along c). The mean ε₁ first rises through zero at 1.21 eV, but with an ε₂ of 24 that is too damped to count as a plasmon. The lowest zero that is sharp, or has little loss, is the plasmon at 20.69 eV.", "Up to 8 eV, the mean ε₂ of the transitions between bands has a local peak of 28 at 1.5 eV. It is already over 1 at 0.3 eV, the lowest energy that is looked at, so no onset is given. A clear window, in which it stays under 1 just above the plasmon, is looked for only where the plasmon lies under 5 eV.", "At 633 nm, depending on the polarisation, it reflects 58% across c and 51% along c, a contrast of 7 points.", "The absorption of a small sphere of it in water has no strong, clear peak between 0.5 and 5 eV, but rises to 48 μm² per μm³ by 5 eV. The sphere's plasmon needs ε₁ near −3.5 and a small ε₂.", "From 2.91 eV to 3.67 eV, ε₁ is negative for one polarisation and positive for another, and that is the widest of several such stretches. But to count as hyperbolic it has to be larger in size than ε₂ in both, and no such range is 0.05 eV wide. Within that stretch it comes nearest at 3.31 eV, where ε is 2.1 + 8.9i across c and −2.4 + 10i along c.", "The remaining notes are on the crystal's structure and ground state.", "The magnetic order is undecided, since the lowest states are too close to rank with confidence. DFT often gives a metal weak moments that the real one lacks, so this one's may not be real."]}, "run_times": {"this_property": ["r²SCAN single point with independent-particle optics (7 atoms, 980 k-points, 53 empty bands, k·p interpolation between 245 of the k-points, spin-polarised): 75 s on 16 vCPUs (Intel Xeon)."]}}